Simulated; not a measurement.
{"formula": "Mg2SiO4", "space_group": "Pnma", "property": "refractive index and optical absorption", "method": {"name": "r²SCAN by independent particles, moved to HSE06's gap, without excitons, local fields, phonons or spin–orbit coupling", "program": "our DFT code", "known_error": "In our tests on 54 crystals with direct gaps over 1.2 eV, it missed the refractive index measured below the gap by 3% on average, while Abbe numbers were about a quarter too high, and absorption near the edge was often only half the measured."}, "notes": ["The onsets share the error of HSE06's gap. In our tests on 19 crystals other than halides to which it gave over 6 eV, HSE06 missed the measured gap, mostly an edge of absorption, by 0.65 eV on average, and was usually too narrow.", "The remaining notes are on the crystal's structure and ground state.", "The gap in r²SCAN is typically 20 to 30% too narrow, by our tests."], "caution": "The crystal's structure or ground state is in some doubt; see the notes after the results.", "values": {"refractive_index_at_long_wavelengths": 1.63, "electronic_permittivity": 2.64, "refractive_index_at_589_nm": 1.64, "refractive_index_at_589_nm_by_polarisation": {"along a": 1.63, "along b": 1.64, "along c": 1.65}, "birefringence_at_long_wavelengths": 0.022, "birefringence_at_589_nm": 0.023, "abbe_number": 78, "onset_of_direct_absorption_at_1_per_μm_eV": 7.2, "onset_above_band_gap_eV": 0.51, "onset_of_direct_absorption_at_10_per_μm_eV": 7.85, "direct_absorption_at_589_nm_per_μm": 0, "efficiency_of_an_ideal_solar_cell_0.5_μm_thick_by_direct_absorption_percent": 0.0}, "measured": ["The measured optical gap is about 8.4 eV, the first excitonic transition, at an unstated temperature, by optical absorption and reflectivity, on a synthetic sample, taken here to be of the form with space group Pnma (Shankland, Science, 1968).", "A measured optical gap includes the effect of vibrations, which usually narrow it, by as much as 1 eV in the widest gaps. The exciton's binding lowers it too, and only some calculations include that. It can lie above a calculated one where the gap is indirect or forbidden, or where it is read from a Tauc plot, which depends on the kind of transition that is assumed.", "Measured: refractive index 1.63 (forsterite, at 589 nm, single listed value).", "Measured: refractive index 1.63 (forsterite, at 589 nm, anisotropic crystal).", "Measured: refractive index 1.66 (forsterite, at 589 nm).", "Measured: refractive index 1.63 (forsterite, at 589 nm, single value).", "Measured: refractive index 1.65 (orthorhombic, at 589 nm).", "Measured: size of the birefringence 0.035 (forsterite, at 589 nm, gamma minus alpha).", "Measured: size of the birefringence 0.035 (forsterite, at 589 nm)."], "structure": {"cell": {"a": 10.183, "b": 5.974, "c": 4.752}, "sites": [["Mg", "4a", 0, 0, 0], ["Mg", "4c", 0.2233, 0.25, 0.4911], ["Si", "4c", 0.4062, 0.25, 0.9259], ["O", "4c", 0.0535, 0.25, 0.722], ["O", "4c", 0.4084, 0.25, 0.266], ["O", "8d", 0.163, 0.5326, 0.2765]], "relaxed_in": "r²SCAN", "starting_structure": "a measured one from the Crystallography Open Database"}, "ground_state": {"method": "r²SCAN", "program": "our DFT code", "energy_above_hull_meV_per_atom": 0, "magnetic_order": "none"}, "notes_on_the_results": {"notes": ["Every transition is moved up by 1.04 eV, which makes the least direct gap 6.69 eV, as in HSE06. That is also its band gap.", "The transition across r²SCAN's least direct gap, at Γ, is forbidden or nearly so: its Kane energy 2|p|²/m is under 0.01 eV. The first transition at that point whose mean Kane energy is 1 eV or more lies 0.50 eV higher.", "Direct absorption that is under 1 per μm, but can still matter in a thick piece, begins at the least direct gap of 6.69 eV.", "Some polarisation reaches 1 per μm at 7.17 eV, and at 7.56 eV all of them do, a spread of 0.39 eV. By axis, it is first reached at 7.17 eV along a, 7.22 eV along b and 7.56 eV along c.", "Up to 14 eV, the mean ε₂, smoothed, has peaks of 2.5 at 11.0 eV and 3.4 at 12.8 eV.", "The remaining notes are on the crystal's structure and ground state.", "Only estimates put some other structures of this formula higher, so one may still be lower. They rest partly on a stored DFT result in ABINIT's r²SCAN, shifted by a fit to the scale of our DFT code's r²SCAN, and partly on structures that a learned potential relaxed, and DFT didn't."]}, "run_times": {"this_property": ["Our DFT code, HSE06 single point (28 atoms, 16 k-points): 2.1 min on 16 vCPUs (Intel Xeon).", "Our DFT code, r²SCAN single point with independent-particle optics, 2 runs (28 atoms, 60 k-points): 30 s (1 k-point for the optics, 51 empty bands) and 8.3 min (74 empty bands) on 4 vCPUs (AMD EPYC).", "Together these used 68 vCPU-minutes."]}}